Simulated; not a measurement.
{"material": "Pd(111) on Ga₂O₃(11−20) (corundum structure)", "family": "metal films on oxides and halides", "design": {"metal": "Pd(111)", "substrate": "alpha-Ga2O3(11-20)"}, "interface": "Pd(111) on Ga₂O₃(11−20) (corundum structure)", "metal_structure": "fcc", "model": "A clean film on a clean face, at 0 K. It is strained to a common cell with at least six of its atoms to a layer, and never to a smaller one or a multiple of that, even where the two lattices match, so it usually meets the face at many different sites. The work of adhesion is the work to part them, or twice the metal's surface energy if that is less. The contact angle follows from it by the Young–Dupré equation.", "method": "r²SCAN+rVV10 with PAW at 450 eV, in the DFT code. The learned potential PET-MAD searched for the face's reconstruction and the film's placing, and DFT relaxed the lowest that it found, with the ceramic's lower half held and the film's outer layers rigid. There is no dipole correction. Each material's crystal and surface energy, and an insulator's band edges, were calculated once beforehand, and aren't among this design's timed runs.", "check_against_measurements": {"summary": "The work of adhesion was compared with published wetting, mostly read at second hand (Harding 1970, Ogino 1973, Li 1992, Gladkikh 2015, and others). Nearly all is of liquid drops, whose works were divided by 0.78, the median ratio of the liquids' measured tensions to the calculated surface energies. On 46 pairs, changes were 0.73 J/m² off, against 0.84 for predicting none, but changes of substrate alone were no better than predicting none, and Fe, Co and Ni on silica came out about 1 J/m² too low. So the least change is supported only for a change of metal. A single contact angle, fitted to all pairs, does better, at 0.60. Pairs that reacted in the laboratory were left out, though some are allowed here, such as Ti on MgO. The angle was not scored, and the height and the barrier are unchecked. Three pairs that were found later, on Y₂O₃ and BaTiO₃, were missed by 0.4 to 0.6 J/m², and leave those figures nearly as they are. Only 16 of the listed crystals were compared, so the rest are unchecked, as are films of Sb, Bi and compounds.", "properties": {"work of adhesion": {"bar": "missed, with an error in a change of 0.73 J/m² where at most 0.45 was allowed, and 73% of signs right where 80% were needed", "least_change_taken_as_resolved": "0.8 J/m²"}}, "failed": {"a work of adhesion's change between two substrates": "an error in a change of 0.68 J/m², against a bar of 0.45 and 0.60 for predicting no change"}}, "work_of_adhesion_J_per_m2": 1.39, "work_to_part_J_per_m2": 1.39, "work_to_part_before_sides_relax_J_per_m2": 1.88, "work_to_part_by_PET_MAD_J_per_m2": 1.11, "given_back_as_sides_relax_J_per_m2": {"film": 0.03, "ceramic": 0.46}, "contact_angle_degrees": 105, "metal_surface_energy_J_per_m2": 1.89, "ceramic_surface_energy_mean_of_both_faces_J_per_m2": 1.89, "first_layer_above_highest_ceramic_atom_angstrom": 2.01, "first_layer_to_nearest_ceramic_atom": {"Pd–O": {"least_angstrom": 2.11, "mean_angstrom": 2.63, "film_atoms": 6, "film_atoms_near_the_least": 3, "near_means_within_angstrom": 0.35}, "Pd–Ga": {"least_angstrom": 2.45, "mean_angstrom": 3.07, "film_atoms": 6, "film_atoms_near_the_least": 1, "near_means_within_angstrom": 0.35}}, "in_the_top_angstrom_of_a_cell_of_the_bare_face": "3 O and 4 Ga", "area_angstrom2": 38.5, "film_principal_strains": [0.0437, -0.0627], "angle_as_laid_between_film_shortest_in_plane_bond_and_face_shortest_repeat_degrees": 0.0, "k_mesh": [5, 4, 1], "electron_barrier_with_HSE06_edges_eV": 1.12, "ceramic_HSE06_gap_on_its_mesh_eV": 4.76, "barrier_range_over_the_middle_atoms_eV": 0.42, "barrier_definition": "The bulk's HSE06 conduction edge, lined up on the electrostatic potential at the slab's middle atoms, less the slab's r²SCAN+rVV10 Fermi level. The range is the span of those atoms' line-ups. That span is between single sites of a thin, relaxed slab, and isn't the mean's error. In 173 test designs the innermost atoms alone moved the mean by at most about 0.25 eV.", "bulk_HSE06_and_r2SCAN_edges_seconds_on_16_CPUs": 32, "structure_relaxed_by_PET_MAD": {"cell_angstrom": [[0.476, 5.29, 0.0], [-7.277, 0.0, 0.0], [0.0, 0.0, 29.109]], "elements": ["O", "O", "O", "Ga", "Ga", "Ga", "Ga", "O", "O", "O", "O", "O", "O", "Ga", "Ga", "Ga", "Ga", "O", "O", "O", "O", "O", "O", "Ga", "Ga", "Ga", "Ga", "O", "O", "O", "O", "O", "O", "Ga", "Ga", "Ga", "Ga", "O", "O", "O", "Pd", "Pd", "Pd", "Pd", "Pd", "Pd", "Pd", "Pd", "Pd", "Pd", "Pd", "Pd", "Pd", "Pd", "Pd", "Pd", "Pd", "Pd", "Pd", "Pd", "Pd", "Pd", "Pd", "Pd"], "positions_angstrom": [[-2.686, 0.122, 5.504], [-4.162, 2.652, 5.604], [-6.798, 3.568, 5.5], [-2.669, 1.766, 6.456], [-0.636, 4.671, 6.34], [-3.717, 4.395, 6.15], [-6.005, 2.159, 6.355], [-2.397, 3.52, 7.215], [-0.661, 1.364, 6.819], [-5.316, 0.319, 6.999], [-5.347, 2.706, 8.026], [-0.277, 4.52, 8.222], [-2.886, 0.899, 8.183], [-5.84, 4.209, 8.942], [-4.634, 1.17, 8.854], [-0.938, 1.153, 8.789], [-2.177, 4.195, 8.963], [-3.949, 4.486, 9.644], [-6.49, 0.803, 9.644], [-1.581, 2.645, 9.865], [-1.803, -0.009, 10.466], [-4.202, 1.865, 10.708], [-6.234, 3.433, 10.716], [-2.432, 1.539, 11.363], [-0.692, 3.769, 11.435], [-4.389, 3.802, 11.434], [-6.058, 1.518, 11.376], [-2.629, 3.568, 12.125], [-0.533, 1.836, 12.068], [-5.58, 0.019, 12.324], [-5.088, 2.874, 13.285], [-0.384, 4.047, 13.397], [-2.675, 0.991, 13.225], [-5.814, 4.606, 13.959], [-4.061, 1.788, 14.404], [-0.853, 2.073, 13.899], [-2.37, 4.495, 13.782], [-4.454, -0.153, 14.686], [-6.961, 0.967, 14.715], [-2.3, 2.901, 14.796], [-1.655, 5.643, 16.838], [-1.404, 8.292, 16.874], [-3.942, 7.442, 16.807], [0.843, 6.508, 16.793], [-3.68, 10.084, 16.806], [1.113, 9.15, 16.639], [-0.162, 5.219, 19.08], [0.074, 7.874, 19.061], [-2.444, 7.01, 19.123], [-4.951, 6.155, 19.101], [-2.208, 9.659, 19.115], [-4.72, 8.806, 19.064], [1.333, 4.853, 21.362], [1.571, 7.498, 21.362], [-0.934, 6.617, 21.362], [-3.439, 5.735, 21.362], [-0.696, 9.262, 21.362], [-3.201, 8.38, 21.362], [-1.848, 5.441, 23.609], [-1.611, 8.086, 23.609], [-4.116, 7.204, 23.609], [0.656, 6.323, 23.609], [-3.878, 9.849, 23.609], [0.894, 8.968, 23.609]]}, "structure_relaxed_by_DFT": {"cell_angstrom": [[0.476, 5.29, 0.0], [-7.277, 0.0, 0.0], [0.0, 0.0, 29.109]], "elements": ["O", "O", "O", "Ga", "Ga", "Ga", "Ga", "O", "O", "O", "O", "O", "O", "Ga", "Ga", "Ga", "Ga", "O", "O", "O", "O", "O", "O", "Ga", "Ga", "Ga", "Ga", "O", "O", "O", "O", "O", "O", "Ga", "Ga", "Ga", "Ga", "O", "O", "O", "Pd", "Pd", "Pd", "Pd", "Pd", "Pd", "Pd", "Pd", "Pd", "Pd", "Pd", "Pd", "Pd", "Pd", "Pd", "Pd", "Pd", "Pd", "Pd", "Pd", "Pd", "Pd", "Pd", "Pd"], "positions_angstrom": [[-2.686, 0.122, 5.504], [-4.162, 2.652, 5.604], [-6.798, 3.568, 5.5], [-2.669, 1.766, 6.456], [-0.636, 4.671, 6.34], [-3.717, 4.395, 6.15], [-6.005, 2.159, 6.355], [-2.397, 3.52, 7.215], [-0.661, 1.364, 6.819], [-5.316, 0.319, 6.999], [-5.347, 2.706, 8.026], [-0.277, 4.52, 8.222], [-2.886, 0.899, 8.183], [-5.84, 4.209, 8.942], [-4.634, 1.17, 8.854], [-0.938, 1.153, 8.789], [-2.177, 4.195, 8.963], [-3.949, 4.486, 9.644], [-6.49, 0.803, 9.644], [-1.581, 2.645, 9.865], [-1.806, -0.006, 10.44], [-4.201, 1.857, 10.676], [-6.24, 3.43, 10.683], [-2.438, 1.538, 11.355], [-0.687, 3.774, 11.424], [-4.396, 3.796, 11.434], [-6.045, 1.532, 11.399], [-2.63, 3.565, 12.094], [-0.54, 1.837, 12.037], [-5.606, 0.001, 12.297], [-5.116, 2.822, 13.182], [-0.384, 4.052, 13.356], [-2.696, 0.971, 13.178], [-5.83, 4.59, 13.945], [-4.096, 1.762, 14.362], [-0.853, 2.071, 13.868], [-2.366, 4.485, 13.766], [-4.475, -0.186, 14.617], [-6.96, 0.965, 14.659], [-2.302, 2.88, 14.739], [-1.625, 5.636, 16.784], [-1.376, 8.285, 16.828], [-3.919, 7.444, 16.761], [0.877, 6.509, 16.751], [-3.652, 10.089, 16.761], [1.146, 9.153, 16.592], [-0.154, 5.218, 19.023], [0.081, 7.877, 19.011], [-2.436, 6.995, 19.058], [-4.944, 6.143, 19.038], [-2.197, 9.647, 19.053], [-4.711, 8.794, 19.008], [1.332, 4.841, 21.29], [1.57, 7.486, 21.29], [-0.935, 6.605, 21.29], [-3.44, 5.723, 21.29], [-0.697, 9.25, 21.29], [-3.202, 8.368, 21.29], [-1.849, 5.429, 23.537], [-1.611, 8.074, 23.537], [-4.116, 7.192, 23.537], [0.656, 6.311, 23.537], [-3.878, 9.837, 23.537], [0.894, 8.956, 23.537]]}, "run_times": ["search of a film's placings with PET-MAD (64 atoms): 43 s on 16 vCPUs (AMD EPYC).", "r²SCAN+rVV10 relaxation of a slab, 5 runs (24 to 64 atoms): 58 to 251 s each on 16 vCPUs (AMD EPYC).", "r²SCAN+rVV10 levels of a slab (64 atoms): 43 s on 16 vCPUs (AMD EPYC)."]}